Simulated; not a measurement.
{"formula": "TmCu2Ge2", "space_group": "I4/mmm", "property": "relaxed structure and formation energy", "method": {"name": "r²SCAN", "program": "our DFT code", "known_error": "On compounds of trivalent lanthanides with 4f in the core in our tests, it missed measured volumes by 1.5% and five formation enthalpies by 0.1 eV per atom on average. Its competing phases and elements may have used one too. Put on one zero, their energies agreed within 0.13 meV per atom in nine of ten, but about one magnetic run in fifty ended in another state."}, "notes": ["A learned potential took the relaxation's first steps, and DFT finished it. No distortion of lower symmetry was looked for, except any that an order of spins or orbitals brings, so the crystal may be unstable against one.", "The hull is built from a list of measured and predicted phases of these elements, in the same method. Most of those were relaxed by a learned potential and then loosely by DFT, which in a few left the potential's cell as it was.", "The states at the Fermi level are averaged over about 0.1 eV.", "The formation energy is relative to hcp Tm (taken without spin, though weak 5d moments would lower it by about 25 meV per atom), fcc Cu and diamond Ge.", "The relaxed crystal is itself among the listed phases, one from the Materials Project.", "Tm is calculated as trivalent, with its 4f electrons held in the core, so their moment and levels are left out. Its PAW file is pslibrary's, regenerated with an added f projector that was set by agreement with VASP.", "Holding 4f in the core leaves false steps in formation energy from one lanthanide to the next. The energy above the hull mostly cancels these steps. A frozen 4f shell overstates the lanthanides' contraction. In our r²SCAN tests against measured cells, insulators' volumes were typically 2% too large with Pr or Nd and 1 to 2% too small with Dy to Tm, against 0.5% too large with Y, La or Lu."], "caution": "Some of these results are doubtful; see the notes after them.", "structure": {"cell": {"a": 3.984, "c": 10.262}, "sites": [["Tm", "2a", 0, 0, 0], ["Cu", "4d", 0, 0.5, 0.25], ["Ge", "4e", 0, 0, 0.382]], "relaxed_in": "r²SCAN", "before_relaxation": {"source": "a calculated one from the Materials Project", "space_group": "I4/mmm", "cell": {"a": 3.982, "c": 10.272}, "sites": [["Tm", "2a", 0, 0, 0], ["Cu", "4d", 0, 0.5, 0.25], ["Ge", "4e", 0, 0, 0.3821]]}}, "values": {"formation_energy_eV_per_atom": -0.516, "energy_above_hull_meV_per_atom": 0, "band_gap_eV": 0.0, "states_at_fermi_level_per_eV_per_atom": 0.19, "unenhanced_sommerfeld_coefficient_mJ_per_K2_per_mol_of_atoms": 0.46, "density_g_per_cm3": 9.0, "volume_Å3_per_atom": 16.29, "magnetic_order_without_4f_moments": "none", "dimensions_of_bonding": 3, "is_polar": false, "nearest_neighbours_Å": {"Cu–Ge": 2.41, "Tm–Ge": 3.07}, "neighbours": {"Tm": "8 Ge at 3.07 Å and 8 Cu at 3.25 Å", "Cu": "4 Ge at 2.41 Å, 4 Cu at 2.82 Å and 4 Tm at 3.25 Å", "Ge": "4 Cu at 2.41 Å, 1 Ge at 2.42 Å and 4 Tm at 3.07 Å"}, "shortest_distances_of_other_pairs_Å": {"Tm–Tm": 3.98}, "lowest_mixture_of_other_formulas": [{"formula": "Tm3Cu4Ge4", "space_group": "Immm", "share_of_atoms": 0.733, "formation_energy_eV_per_atom": -0.687, "structure_is_from": "the Materials Project"}, {"formula": "Cu", "share_of_atoms": 0.133}, {"formula": "Ge", "share_of_atoms": 0.133}], "energy_above_that_mixture_meV_per_atom": -13}, "measured": ["Measured: volume 16.46 Å³/atom (diffraction)."], "notes_on_the_results": {"notes": ["Learned potentials relaxed some other structures of this formula and put them higher, and DFT didn't calculate them, so one may still be lower.", "No lower state came from starting with parallel spins."]}, "run_times": {"relaxation_and_ground_state": ["The learned potential PET-OMat, first guess at the structure, which DFT may not use (5 atoms): 10 s on 4 vCPUs (AMD EPYC).", "Our DFT code, r²SCAN single point, 5 runs (5 atoms): from 6 s (400 k-points, light settings) to 9 s (1,125 k-points) on 4 vCPUs (AMD EPYC), summing to 38 s.", "Our DFT code, r²SCAN relaxation, 2 runs (5 atoms): 13 s (512 k-points, 6 steps) and 18 s (1,125 k-points, 5 steps) on 4 vCPUs (AMD EPYC).", "Our DFT code, r²SCAN single point with band energies (5 atoms, 576 k-points, bands at 284 k-points): 11 s on 4 vCPUs (AMD EPYC).", "Together these used 6.0 vCPU-minutes."]}}